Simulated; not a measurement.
{"what": "The passage of one Pb atom through graphene with a divacancy whose 4 rim atoms are replaced by O.", "series": ["Metals through graphene with a divacancy whose 4 rim atoms are replaced by O (the metal changes)", "Pb through openings in graphene (the opening changes)"], "method": "Plane-wave PAW DFT in our DFT code, with a smooth cutoff about 540 eV, Gaussian smearing of 0.05 eV, a dipole correction and a search for lower electronic states at each minimum and top. Structures, and every value that names no other method, are from r²SCAN+rVV10 on a shifted 2×2 k-mesh, at its own lattice constant. The values of HSE06+rVV10, rev-vdW-DF2, RPBE are single points at those structures, and not their own minima or saddles. HSE06's rVV10 has our DFT code's own fitted damping. RPBE has no dispersion. Each value under energies includes the change that r²SCAN+rVV10 gave on a shifted 4×4 k-mesh. The periodic cell is neutral, with one guest, and the sheet free-standing, with no substrate, metal film or field. Energies are static, with no zero-point or thermal terms, and with collinear spin and no spin–orbit coupling.", "search": "The learned potential PET-MAD-S 1.6 proposed the structures: it dropped the atom on up to ten spots of each face (or of one, where they're alike) and put it at 16 random places in the sheet, all within 2.5 Å of the defect's middle, and relaxed 14 ways through, of which 3 had their minima relaxed in DFT. The minima and tops given here were then relaxed in r²SCAN+rVV10, with every atom free and the cell fixed, the tops by a climbing elastic band. The atom was also dropped into the widest channel in r²SCAN+rVV10 itself. The path is the lowest over all those hops, which may be joined through copies by symmetry. Hops that looked far lower than the highest weren't climbed. No path was tried on which the atom stays behind in place of one of the sheet's, so a lower route may exist. The landings and the path were chosen on the coarser k-mesh. In choosing the deepest minimum, one more within 0.15 eV of the lowest was also compared on the finer one. The hops include a band down the opening's middle, which r²SCAN+rVV10 climbed with no proposal.", "lab_check": "The barriers are unchecked, as we found no measured one for a metal's passage through a known opening. Against related measurements, mostly on supported sheets or bulk crystals, r²SCAN+rVV10 missed two of our marks. Taking a top under the free atom's energy plus 0.3 eV as passable, it gave 4 of 5 reported outcomes (3 of them inferred with DFT's help), but not the only one that was blocked, Au at bilayer silica. For K on graphene it gave a binding 46% (0.46 eV) stronger, and a height just over 7% lower, than those on graphite, against marks of 25% and 7%. It met our marks on 6 bond lengths in graphene's holes (1.2% off on average; 4 are EXAFS fits of N-doped carbon powders) and on adatoms' sites and magnetism (5 of 6 right, but not Co's site).", "known_errors": "The search can miss a lower path or minimum. A second one, with other random starts and twice the effort, moved 5 of 58 random cases' barriers by over 0.1 eV: one down by 0.4 eV (53%), and four up by 8 to 14%. Another learned potential led DFT to a barrier over 0.1 eV lower in 2 of 27 (by 4 to 5%), and to such a deeper minimum in 1 of 28 (by 7% of its binding). Cells about twice as large moved 10 barriers by 0.05 eV on average (1.5% of their mean, but 45% of the smallest), and their binding energies by up to 7%, though the cases that depend most on the k-mesh weren't among them. In 4 cases VASP, on the same structures, differed by up to 0.02 eV in the barrier (at most 8%) and up to 0.13 eV in the binding energy (29% of that one).", "definitions": "A minimum counts if the guest has pulled none of the sheet's atoms from its place and lies within 3.3 Å of the defect's axis, or else only where no other was found. A landing is the lowest such one that an atom dropped from that side relaxed into, which can lie within the sheet, or at which the proposed paths stopped at over 0.5 Å from the middle on that side, if the way from there has the same top. A barrier is the path's top over that landing, so it leaves out the energy to get away again afterwards. The binding energy is the free atom's and the empty sheet's, less that of the deepest minimum that counts, which needn't lie on the path. A height is over the sheet's middle plane, as that lies about the atom. The solid metal is fcc Pb.", "empty_sheet": {"cell": "C66O4", "unstrained_lattice_constant_A": 2.455, "faces_are_alike": true, "widest_straight_channel_radius_to_the_nuclei_A": 1.9, "buckling_A": 0.01, "cell_moment_muB": {"r²SCAN+rVV10": 0.0, "HSE06+rVV10": 0.0, "rev-vdW-DF2": 0.0, "RPBE": 0.0}, "work_function_of_the_upper_face_eV": 3.96, "about": "This is the lowest form that was found from starts near the plain cut. One whose atoms have hopped to other sites could be lower.", "largest_move_as_the_opening_relaxed_A": 0.1}, "free_atom_moment_muB": {"r²SCAN+rVV10": 2.0, "HSE06+rVV10": 2.0, "rev-vdW-DF2": 2.0, "RPBE": 2.0}, "outcome": "The highest hop stays outside the sheet, on one face, so the crossing itself is easier than the barrier. In its deepest minimum the guest has opened a bond of the sheet, and pushed one O 2.2 Å from its site. That minimum still counts, as each atom keeps at least half of its bonds.", "energies": {"barrier_from_above_eV": {"r²SCAN+rVV10": 1.87, "HSE06+rVV10": 1.96, "rev-vdW-DF2": 1.78, "RPBE": 1.84}, "binding_energy_eV": {"r²SCAN+rVV10": 0.76, "HSE06+rVV10": 0.61, "rev-vdW-DF2": 0.79, "RPBE": 0.11}, "top_over_the_free_atom_eV": {"r²SCAN+rVV10": 1.11, "HSE06+rVV10": 1.35, "rev-vdW-DF2": 0.98, "RPBE": 1.73}, "deepest_minimum_over_the_solid_metal_eV": {"r²SCAN+rVV10": 2.34}, "top_over_the_solid_metal_eV": {"r²SCAN+rVV10": 4.21}, "deepest_minimum_over_an_adatom_on_the_perfect_sheet_eV": {"r²SCAN+rVV10": -0.29, "HSE06+rVV10": -0.15, "rev-vdW-DF2": -0.32, "RPBE": -0.14}, "top_over_an_adatom_on_the_perfect_sheet_eV": {"r²SCAN+rVV10": 1.58, "HSE06+rVV10": 1.81, "rev-vdW-DF2": 1.45, "RPBE": 1.7}}, "agreement": {"barrier_from_above": "The 4 functionals span 0.18 eV (10% of r²SCAN+rVV10's value), and agree on the sign.", "binding_energy": "The 4 functionals span 0.68 eV (89% of r²SCAN+rVV10's value), and agree on the sign.", "top_over_the_free_atom": "The 4 functionals span 0.75 eV (68% of r²SCAN+rVV10's value), and agree on the sign."}, "rates": {"about": "log₁₀ of the passages a second of an atom at the upper landing, by Arrhenius's law with an assumed, and not calculated, attempt frequency of 10¹³ per second. It leaves out getting away on the far side, and the atom's leaving by easier ways.", "at_100_C": {"r²SCAN+rVV10": -12.3, "HSE06+rVV10": -13.5, "rev-vdW-DF2": -11.0, "RPBE": -11.9, "spread_in_decades": 2.4}, "at_400_C": {"r²SCAN+rVV10": -1.0, "HSE06+rVV10": -1.7, "rev-vdW-DF2": -0.3, "RPBE": -0.8, "spread_in_decades": 1.3}}, "landing_from_above": {"height_A": 1.39, "nearest_neighbours_A": {"O": [2.17], "C": [2.32]}, "guest_hirshfeld_moment_muB": 0.0, "guest_bader_charge_e": 1.22, "sheet_bonds_opened": ["C–O from 1.38 to 2.84 Å"], "largest_move_of_a_sheet_atom_A": 2.18, "cell_moment_muB": {"r²SCAN+rVV10": 0.0, "HSE06+rVV10": 0.0, "rev-vdW-DF2": 0.0, "RPBE": 0.0}, "work_function_of_the_upper_face_eV": 3.88}, "top_of_the_path": {"height_A": -1.57, "nearest_neighbours_A": {"O": [2.1]}, "guest_hirshfeld_moment_muB": 0.01, "guest_bader_charge_e": 1.35, "sheet_bonds_opened": ["C–O from 1.38 to 2.63 Å"], "largest_move_of_a_sheet_atom_A": 1.8, "cell_moment_muB": {"r²SCAN+rVV10": 0.0, "HSE06+rVV10": 0.0, "rev-vdW-DF2": 0.01, "RPBE": 0.01}, "about_the_moments": "On the finer k-mesh r²SCAN+rVV10 gives the cell 0.25 μB, so these moments, and the splitting of any levels, come partly from the coarser one.", "work_function_of_the_upper_face_eV": 4.09, "energy_of_bending_the_sheet_alone_eV": 3.86}, "path": {"about": "From above to below, in r²SCAN+rVV10, without the finer mesh. Energies count from the landing from above, and the images' include the smearing's entropy.", "steps": [{"minimum_eV": 0.0, "height_A": 1.39, "nearest_neighbours_A": {"O": [2.17], "C": [2.32]}}, {"hop": "climbed", "top_eV": 1.79, "images_height_A": [1.39, 1.35, 1.5, 1.82, 2.1, 2.17, 2.21, 2.43, 2.63], "images_eV": [0.0, 0.04, 0.46, 1.61, 1.67, 1.65, 1.79, 0.44, 0.3], "images_cell_moment_muB": [0.0, 0.0, 0.0, 0.0, 0.0, 2.0, 2.0, 2.0, 2.0]}, {"minimum_eV": 0.3, "height_A": 2.63, "nearest_neighbours_A": {"O": [3.02, 3.02]}}, {"hop": "not climbed, as it looked far lower than the highest"}, {"minimum_eV": 0.23, "height_A": 1.68, "nearest_neighbours_A": {"C": [2.27], "O": [2.35]}}, {"hop": "climbed", "top_eV": 1.85, "images_height_A": [1.68, 1.63, 1.28, 0.07, -1.08, -1.61, -1.73], "images_eV": [0.23, 0.39, 0.9, 1.85, 1.03, 0.64, 0.59], "images_cell_moment_muB": [0, 0, 0, 0, 0, 0, 0]}, {"minimum_eV": 0.59, "height_A": -1.73, "nearest_neighbours_A": {"O": [2.12], "C": [2.28]}}, {"hop": "climbed", "top_eV": 1.9, "images_height_A": [-1.73, -1.54, -1.38, -1.57, -1.91, -2.07, -2.1, -2.59, -2.63], "images_eV": [0.59, 0.66, 1.35, 1.9, 1.6, 1.55, 0.94, 0.34, 0.3], "images_cell_moment_muB": [0.0, 0.0, 0.0, 0.0, 2.0, 2.0, 1.9, 2.0, 2.0]}, {"minimum_eV": 0.3, "height_A": -2.63, "nearest_neighbours_A": {"O": [3.02, 3.02]}}, {"hop": "a copy of another by symmetry", "top_eV": 1.79, "images_height_A": [-2.63, -2.43, -2.21, -2.17, -2.1, -1.82, -1.5, -1.35, -1.39], "images_eV": [0.3, 0.44, 1.79, 1.65, 1.67, 1.61, 0.46, 0.04, 0.0], "images_cell_moment_muB": [2.0, 2.0, 2.0, 2.0, 0.0, 0.0, 0.0, 0.0, 0.0]}, {"minimum_eV": 0.0, "height_A": -1.39, "nearest_neighbours_A": {"O": [2.17], "C": [2.32]}}], "higher_paths_tops_eV": [2.05, 2.05, 5.4]}, "structures": {"about": "Cartesian positions in Å, from r²SCAN+rVV10, of the guest and of 24 of the sheet's atoms about its way.", "cell": [[14.728, 0.0, 0.0], [-7.364, 12.755, 0.0], [0.0, 0.0, 14.0]], "empty": ["C -1.78 2.49 0.00", "O -0.58 1.81 0.00", "C -1.82 3.88 0.00", "C 1.82 -3.88 0.00", "O 0.58 -1.81 0.00", "C 1.78 -2.49 0.00", "O 1.86 0.41 0.00", "C 3.04 -0.30 0.00", "C 0.63 2.48 0.00", "C 1.84 1.78 0.00", "C -0.59 4.62 0.00", "C 0.63 3.90 0.00", "C 2.98 -1.72 0.00", "C 4.27 0.37 0.00", "C 3.06 2.49 0.00", "C 4.30 1.79 0.00", "C -4.27 -0.37 0.00", "C -3.06 -2.49 0.00", "C -3.04 0.30 0.00", "O -1.86 -0.41 0.00", "C -2.98 1.72 0.00", "C -0.63 -3.90 0.00", "C -1.84 -1.78 0.00", "C -0.63 -2.48 0.00"], "landing_from_above": ["Pb 0.13 0.68 1.64", "C -2.05 2.56 0.90", "O -1.45 2.13 1.97", "C -1.87 3.89 0.43", "C 1.84 -3.88 -0.03", "O 0.59 -1.80 0.03", "C 1.82 -2.48 -0.03", "O 1.95 0.41 -0.26", "C 3.12 -0.32 -0.21", "C 0.74 2.37 0.17", "C 1.94 1.81 -0.18", "C -0.59 4.55 0.34", "C 0.65 3.81 0.20", "C 3.02 -1.73 -0.10", "C 4.33 0.36 -0.28", "C 3.15 2.50 -0.31", "C 4.35 1.79 -0.35", "C -4.28 -0.37 0.05", "C -3.06 -2.49 0.07", "C -3.09 0.34 0.24", "O -1.86 -0.37 0.31", "C -3.09 1.75 0.33", "C -0.62 -3.89 -0.03", "C -1.83 -1.78 0.14", "C -0.62 -2.47 0.05"], "top_of_the_path": ["Pb -0.01 0.22 -1.78", "C -1.83 2.51 0.19", "O -0.59 1.81 0.16", "C -1.83 3.90 0.17", "C 1.82 -3.89 -0.09", "O 0.58 -1.88 -0.58", "C 1.81 -2.51 -0.24", "O 1.82 0.42 0.09", "C 3.05 -0.30 -0.04", "C 0.62 2.51 0.21", "C 1.83 1.81 0.17", "C -0.60 4.64 0.17", "C 0.62 3.93 0.20", "C 2.98 -1.72 -0.13", "C 4.26 0.38 0.02", "C 3.06 2.51 0.17", "C 4.29 1.80 0.12", "C -4.24 -0.33 -0.05", "C -3.06 -2.50 -0.36", "C -3.02 0.33 0.19", "O -1.74 -0.98 -1.70", "C -3.02 1.74 0.16", "C -0.62 -3.93 -0.08", "C -1.81 -1.93 -0.77", "C -0.63 -2.57 -0.39"]}, "run_times": ["relaxation with r²SCAN+rVV10 in our DFT code (2 atoms): 4 s on 8 vCPUs (AMD EPYC).", "starting structures, relaxed by the learned potential PET-MAD-S 1.6 (70 atoms): 58 s on 4 vCPUs (AMD EPYC).", "r²SCAN+rVV10 relaxations in our DFT code, with searches for lower electronic states, 15 runs (70 to 71 atoms): 95 to 1,156 s each on 16 vCPUs (AMD EPYC, Intel Xeon).", "a search for resting places and paths, by the learned potential PET-MAD-S 1.6 (71 atoms): 1,201 s on 8 vCPUs (Intel Xeon).", "r²SCAN+rVV10 climbing elastic band in our DFT code, with a search for lower electronic states at its top, 8 runs (71 atoms): 341 to 4,335 s each on 16 vCPUs (AMD EPYC, AMD EPYC 9755, Intel Xeon).", "single points in our DFT code, with searches for lower electronic states, by r²SCAN+rVV10, rev-vdW-DF2, RPBE, 5 runs (1 to 71 atoms): 237 to 762 s each on 16 vCPUs (AMD EPYC, Intel Xeon, Intel Xeon 6975P-C).", "HSE06+rVV10 single point in our DFT code, started from r²SCAN+rVV10's, with searches for lower electronic states, 3 runs (1 to 71 atoms): 38 to 51 s each on one H100.", "single points in our DFT code, with searches for lower electronic states, by r²SCAN+rVV10 (70 atoms): 115 s on 16 vCPUs (AMD EPYC).", "HSE06+rVV10 single point in our DFT code, started from r²SCAN+rVV10's, with searches for lower electronic states (70 atoms): 37 s on one H200.", "r²SCAN+rVV10 relaxation of the solid metal in our DFT code (1 atoms): 9 s on 8 vCPUs (AMD EPYC)."]}